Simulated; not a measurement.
{"material": "amorphous Si₆₁Sr₃₉ oxide", "nominal_atomic_percent": {"O": 61.69, "Si": 23.37, "Sr": 14.94}, "how_its_cells_were_made": "The learned potential PET-MAD-S 1.6 cooled 6 melts of about 100 atoms (starting temperature 3600 to 4100 K) at 79 to 91 K/ps, with its pressure corrected to DFT's, to 45% of their starting temperature, and then to 300 K in a few ps. VASP, in r²SCAN+rVV10 without spin, then relaxed each glass's atoms and volume at 0 K. Springs kept the hot anions from pairing. So fast a quench leaves more disorder than a real glass has, and the composition may really crystallise or unmix.", "cells": 6, "density": {"method": "The volume that VASP's r²SCAN+rVV10 gave after the learned potential's quench.", "known_error": "It was 4% from the measured density (root mean square) in 45 oxide glasses and dense films.", "g_per_cm3": 3.36}, "thermal_conductivity": {"method": "Calculated by the harmonic theory of Allen and Feldman, in r²SCAN+rVV10 without spin, by our plane-wave PAW DFT code. That relaxed each cell's atoms again at its volume, to 0.003 eV/Å, and found its force constants by perturbation theory, at 500 eV and Γ. They were interpolated to 4×4×4 wavevectors, with the long-ranged forces of the Born charges. A mode's diffusivity sums its couplings to the others by the heat flux, and we gave that sum's delta function a Gaussian's standard deviation of 1.2 to 1.3 meV, which is four spacings of the lower half of the modes. The modes have Bose–Einstein statistics, and the structure is frozen at every temperature. Anharmonicity, the long free paths of sound waves, any electrons' heat and a film's interfaces are left out.", "known_error": "It usually reads low, and it failed its check on films. For about 55 bulk oxide glasses at room temperature, it gave a median 0.8 of the measured value, and 0.65 to 1.1 for eight in ten. About a quarter of those were measured as diffusivities, which we multiplied by our own heat capacities. For 19 oxide and nitride films the median was 0.8 too, but that range was 0.5 to 1.6, and it predicted the changes between one laboratory's films no better than assuming none. In–Zn and In–Ga–Zn oxides read 0.45 to 0.75, and no oxide of Hf or Zr could be checked. Other temperatures are nearly unchecked, and the cold values can be much lower still, as Si₃N₄'s was at 100 K.", "numerical_tests": "In tests on three to fourteen oxide cells each, other k-points, a higher cutoff or HSE06 moved the value at 300 K by under 2%. Twice the atoms moved Al₂O₃'s by 2%, and SiO₂'s by −1 ± 8%. VASP's force constants, with our own sum, agreed within 3% in two cells.", "cautions": ["Some of these results are doubtful; see the notes after them."], "at_300_k_w_per_m_k": 0.607, "its_standard_error_over_the_cells": 0.01, "by_cell_at_300_k_w_per_m_k": {"1": 0.58, "2": 0.645, "3": 0.609, "4": 0.58, "5": 0.581, "6": 0.646}, "thermal_diffusivity_at_300_k_mm2_per_s": 0.318, "by_temperature_w_per_m_k": {"100 K": 0.363, "150 K": 0.461, "200 K": 0.526, "250 K": 0.572, "300 K": 0.607, "400 K": 0.655, "500 K": 0.686, "600 K": 0.706}, "notes_on_the_results": {"cautions": ["In cell 3, some interpolated modes away from Γ are imaginary, and are left out."]}}, "minimum_thermal_conductivity": {"method": "Cahill and Pohl's formula, for comparison, with the speeds of sound from Voigt's averages of VASP's r²SCAN+rVV10 elastic constants. For those a learned potential proposed how the ions follow a strain.", "known_error": "For about 75 oxides and nitrides, the value at 300 K was a median 1.0 times the measured one, and 0.7 to 1.6 for eight in ten. Such cells' Young's moduli average about a fifth under the measured ones, so the speeds are probably a tenth low.", "longitudinal_and_transverse_speeds_km_per_s": [4.97, 2.72], "at_300_k_w_per_m_k": 0.88, "at_high_temperature_w_per_m_k": 0.97}, "thermodynamics": {"method": "Our harmonic sums over the same r²SCAN+rVV10 modes of our DFT code, at constant volume.", "known_error": "They weren't checked against measurements. They leave out anharmonicity, expansion, the glass transition and the configurational entropy.", "heat_capacity_j_per_g_k": {"100 K": 0.25, "150 K": 0.359, "200 K": 0.444, "250 K": 0.512, "300 K": 0.567, "400 K": 0.648, "500 K": 0.701, "600 K": 0.737}, "vibrational_entropy_at_300_k_j_per_k_and_mole_of_atoms": 18.4, "zero_point_energy_mev_per_atom": 86.5}, "vibrations": {"method": "Our sums over the same harmonic r²SCAN+rVV10 modes and Allen–Feldman diffusivities of our DFT code, with the cells pooled. A participation ratio is 1 where all atoms share a mode's energy equally.", "known_error": "They weren't checked against measurements. In four cells of various glasses, VASP's wavenumbers agreed within about 5 cm⁻¹ (root mean square). So small a cell describes the lowest band poorly, and overstates a localised mode's participation ratio.", "columns": ["per cent of the modes", "their mean diffusivity in mm²/s", "per cent of the conductivity at 300 K", "their mean participation ratio at Γ", "per cent of the infrared intensity at Γ, by the Born charges of every cell"], "by_wavenumber_per_cm": {"0 to 100": [10.0, 0.602, 28.0, 0.23, 1.1], "100 to 200": [17.8, 0.421, 33.7, 0.34, 4.6], "200 to 300": [13.2, 0.245, 13.5, 0.39, 4.6], "300 to 400": [11.3, 0.209, 8.8, 0.35, 4.4], "400 to 500": [11.6, 0.235, 8.8, 0.39, 10.9], "500 to 600": [5.8, 0.148, 2.4, 0.31, 3.5], "600 to 700": [4.0, 0.107, 0.9, 0.23, 3.2], "700 to 800": [4.9, 0.126, 1.1, 0.19, 5.4], "800 to 900": [2.9, 0.047, 0.2, 0.07, 8.0], "900 to 1000": [7.1, 0.126, 0.9, 0.14, 25.4], "1000 to 1100": [8.3, 0.189, 1.2, 0.19, 21.8], "1100 to 1200": [2.8, 0.202, 0.3, 0.1, 6.7], "1200 to 1300": [0.1, 0.069, 0.0, 0.02, 0.2]}}, "dielectric_response": {"method": "Perturbation theory in r²SCAN+rVV10 by our DFT code, on a shifted 2×2×2 mesh, with the ions' part from the harmonic modes at Γ. One soft mode can dominate that part in a cell, so these are medians over every cell.", "known_error": "These weren't themselves checked against measurements. In 356 oxide cells both constants were a median 2% above those of a method in VASP, whose static constant erred by about 25% against measured oxides. That one was 1.6 to 1.8 times too high for five of nine films with much La or Zr, and only 0.4 to 0.6 of the four highest measured constants, those of Nb₂O₅, SrTa₂O₆, LaLuO₃ and a bismuth borate.", "electronic_dielectric_constant": 2.59, "static_dielectric_constant": 7.97, "mean_born_charges_e": {"O": -1.75, "Si": 3.06, "Sr": 2.42}}, "run_times": ["r²SCAN+rVV10 relaxation, perturbation theory with a field and Allen–Feldman sums in our DFT code, 6 runs (99 to 102 atoms): 371 to 571 s each on 16 vCPUs (AMD EPYC)."]}